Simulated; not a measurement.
{"formula": "C12H8MnN2O4", "space_group": "C2/c", "property": "effective masses", "method": {"name": "r²SCAN+rVV10 without spin–orbit coupling or phonons, as the bare bands' conductivity masses, averaged over each edge's carriers at 300 K", "program": "The DFT code and BoltzTraP2 26.3.1", "known_error": "We have no test on magnets or on bands as narrow as its holes', whose masses depend strongly on the functional, and whose real carriers often hop as small polarons."}, "notes": ["A carrier's mass is the harmonic mean over directions.", "The distance to the next band is the least at one k-point, among the states within 0.1 eV of the edge.", "The moments are held in their order, which a real crystal may have lost at 300 K. Another order, even of nearly the same energy, can halve or double a heavy mass.", "Values are capped at 50 mₑ. A heavier mass is only rough, and the interpolation's noise can make it far too light.", "Coordinates of k are in the reciprocal axes of the conventional cell.", "The remaining notes are on the crystal's structure and ground state.", "Without a U, the gap in r²SCAN+rVV10 of a compound with moments on an open d shell can be several times too narrow.", "r²SCAN+rVV10 can choose the wrong magnetic order, or give one to a crystal that really has none."], "caution": "Some of these results are doubtful; see the notes after them.", "values": {"electron_mass_mₑ": 1.7, "electron_masses_by_direction_mₑ": {"at 13° from a": 1.3, "at 13° from the normal to the ab plane": 1.6, "along b": 2.7}, "electron_density_of_states_mass_mₑ": 1.7, "effective_density_of_conduction_states_at_300_K_per_cm3": 5.5e+19, "conduction_bottom_at": "zone-boundary point k = (1, 0, 0)", "distance_to_the_next_conduction_band_of_its_spin_eV": 0.36, "hole_mass_mₑ": 33, "hole_masses_by_direction_mₑ": {"along a": 15, "along b": 47, "normal to the ab plane": "over 50"}, "hole_density_of_states_mass_mₑ": 17, "effective_density_of_valence_states_at_300_K_per_cm3": 1.8e+21, "valence_top_at": "near k = (1.08, 0, −0.28)", "distance_to_the_next_valence_band_of_its_spin_eV": 0.06}, "structure": {"cell": {"a": 15.105, "b": 8.691, "c": 8.784, "beta": 115.67}, "sites": [["N", "8f", 0.0934, 0.2261, 0.1619], ["H", "8f", 0.0167, 0.1784, 0.5729], ["H", "8f", 0.0914, 0.0392, 0.8253], ["H", "8f", 0.2123, 0.2617, 0.3883], ["H", "8f", 0.2286, 0.4857, 0.9783], ["Mn", "4e", 0, 0.3836, 0.25], ["C", "8f", 0.0607, 0.1643, 0.0073], ["C", "8f", 0.1217, 0.0875, 0.9514], ["C", "8f", 0.1391, 0.3864, 0.6531], ["C", "8f", 0.1891, 0.2103, 0.2653], ["C", "8f", 0.2205, 0.0725, 0.0592], ["C", "8f", 0.2447, 0.3669, 0.7784], ["O", "8f", 0.0803, 0.4358, 0.7074], ["O", "8f", 0.1173, 0.3488, 0.5019]], "relaxed_in": "r²SCAN+rVV10", "starting_structure": "a measured one from the Crystallography Open Database"}, "ground_state": {"method": "r²SCAN+rVV10", "program": "dft", "energy_above_hull_meV_per_atom": 212, "magnetic_order": "antiferromagnetic"}, "notes_on_the_results": {"notes": ["The valence band comes within 0.02 eV of its top at the zone-boundary point k = (1, 0, 0) too.", "Holes, whose edge lies at a point near k = (1.08, 0, −0.28): 15.2 mₑ along a, 46.8 along b and 220 normal to the ab plane, with a harmonic mean of 32.6. Their band comes within 0.02 eV of that edge at the zone-boundary point k = (1, 0, 0), where the gap counts as direct. Their density-of-states mass, with all bands and valleys, is 17.1 mₑ. At the edge's own wavevector, the next band of its spin lies 0.07 eV lower. Among the states within 0.1 eV of the edge, that vertical distance falls to about 0.06 eV.", "The gap of these bands, 1.60 eV, is well under HSE06's, 3.23, so their edges may be other states than the real ones, or have other shapes.", "The remaining notes are on the crystal's structure and ground state.", "Its volume ends 7% smaller and its cell's b ends 7% shorter than in the measured structure from which it began."]}, "run_times": {"this_property": ["r²SCAN+rVV10 single point with band energies, 6 runs (54 atoms, 96 k-points, spin-polarised): from 55 s (bands at 1 k-point) to 4.8 min (bands at 320 k-points) on 16 vCPUs (AMD EPYC), summing to 16 min.", "BoltzTraP2, band interpolation and Boltzmann transport (54 atoms, 10 bands, 325 irreducible k-points): 4 s on 4 vCPUs (Intel Xeon).", "Together these used 4.3 vCPU-hours."]}}